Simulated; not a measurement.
{"formula": "Ba3RuO6", "space_group": "C2/m", "property": "magnetic moments under pressure", "method": {"name": "r²SCAN, from cells of slightly less and more volume with the shape and atoms relaxed, at 0 K", "program": "dft", "known_error": "In our tests of r²SCAN on three strongly magnetic metals, the net moment's fall with pressure was within 12% of the measured one in two of them, but three times too small in YFe₂, and in 29 crystals whose d ln m/d ln V was 1 or more, another meta-GGA found no magnetic order in half, and typically differed by a factor of two in the rest."}, "notes": ["The remaining notes are on the crystal's structure and ground state.", "Without a U, r²SCAN can turn an insulating oxide or halide with moments into a metal.", "r²SCAN can give a metal moments that are too large, or that the real one lacks, and can choose the wrong order."], "caution": "Some of these results are doubtful; see the notes after them.", "values": {"log_moment_slope_with_log_volume": 0.18, "hydrostatic_bulk_modulus_GPa": 93.5}, "structure": {"cell": {"a": 10.41, "b": 6.052, "c": 6.326, "beta": 123.18}, "sites": [["Ba", "2a", 0, 0, 0], ["Ba", "4i", 0.2394, 0, 0.7228], ["Ru", "2d", 0, 0.5, 0.5], ["O", "4i", 0.2955, 0, 0.2082], ["O", "8j", 0.0558, 0.2746, 0.3478]], "relaxed_in": "r²SCAN", "starting_structure": "a calculated one from the Alexandria database"}, "ground_state": {"method": "r²SCAN", "program": "dft", "energy_above_hull_meV_per_atom": 59, "magnetic_order": "antiferromagnetic", "kind_of_order_is_decided_in_this_method": false}, "notes_on_the_results": {"notes": ["With 2% less and more volume (steps of 0.02 in ln V), and the shape and atoms relaxed, in the same magnetic order, the pressure changes by +1.97 and −1.77 GPa, which is a bulk modulus of 93.5 GPa. Each 1% of volume changes a by 0.28%, b by 0.34% and c by 0.28%, and the angles too.", "The integral of the spin density's size, which is 0.21 μB per atom, changes by −0.30% when squeezed and by +0.41% when stretched, so d ln m/d ln V is 0.18.", "Its elastic constants didn't settle whether the structure is mechanically stable, and these results are for it with its symmetry kept.", "The remaining notes are on the crystal's structure and ground state.", "The magnetic order is undecided, since the lowest states are too close to rank with confidence.", "The ground state leaves out spin–orbit coupling, which is strong on Ru, and can change or remove the moments, and with them the order and any gap."]}, "run_times": {"this_property": ["r²SCAN relaxation in a fixed cell, 7 runs (20 atoms, 256 k-points, spin-polarised): from 44 s to 57 s (both of those: 4 steps) on 16 vCPUs (AMD EPYC), summing to 5.9 min."]}}